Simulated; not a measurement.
{"step": "Zn(C2H5)* + H* → Zn* + C2H6*", "face": "Co(0001)", "about": "Part of a network of reactions for the thermal atomic layer deposition of Co on itself. The slab was cut from the crystal at rev-vdW-DF2's lattice (a = 2.478, c = 4.003 Å), and is 6.0 Å thick, with its lowest 50% of atoms held. It's a magnet in rev-vdW-DF2, with up to 1.7 μB on an atom, and the learned potentials that proposed its structures take no spin. In rev-vdW-DF2's tests of this slab with Cl, CO and an adatom, a finer k-mesh than the energies' moved an energy of adsorption by up to 0.02 eV (1.2%), a wider cell (where the site was the same) by 0.01 eV (0.7%), and more held layers by 0.02 eV (0.9%), where the percentages are of those energies' mean size. r²SCAN+rVV10 makes the clean slab a stronger magnet than rev-vdW-DF2 does (1.80 μB an atom against 1.67), and can stand apart on it: counted from CH₄ and H₂, it puts a C atom 0.67 eV higher, against at most 0.13 on the pure metals without spin.", "method": "Plane-wave PAW DFT in our DFT code. rev-vdW-DF2 made the structures and vibrations, from starts that learned potentials proposed, and r²SCAN+rVV10, optB88-vdW and RPBE are single points on those structures. optB88-vdW is close kin to rev-vdW-DF2, so their agreement shows little, and RPBE has no dispersion, so it binds large fragments too weakly. A star marks what is adsorbed. Each fragment is alone in its cell on a clean face, where a film that grows is crowded and rough. Energies are electronic, with no zero-point energy unless they say so. The slab is Co64, with its lowest 32 atoms held, in a cell of 0.85 nm² by 25 Å, with a dipole correction. Its k-mesh is 2×2 shifted for structures and 3×3 shifted for energies, which are extrapolated from a Gaussian smearing of 0.2 eV. Each energy had a search for lower electronic states. rev-vdW-DF2's also tested for a magnet, and the other methods have spin only where it found one. Wavenumbers are with the slab held still, so by the reduced mass the stretch of a bond to one of its atoms is too low, by up to about half where that atom is much the lighter. Reactants and products are each at their lowest found, and apart, from runs that aren't among those timed here. Atoms count as bonded within 1.22 times the sum of their covalent radii plus 0.1 Å, and hollows of different stacking aren't told apart.", "search": "The learned potential PET-MAD began 18 scans and 40 guesses with the bonds half made, and refined the lowest, which it also tried at 24 other places. Another learned potential climbed from 32 copies of the lowest tops. DFT tried 4 of the lowest paths, and a lower one may exist. Moves between sites and conformers are taken to be faster than the step. One calculator jumped between all these structures, which is the likely cause of any warning on its trajectory's energy.", "known_errors": ["Against 15 barriers of small molecules on Ru, Rh, Ir and NiAl, derived from measurements (three are those of functionals that match molecular beams, one of them RPBE), the mean absolute error was 0.41 eV (46% of the mean size) in rev-vdW-DF2, 0.50 (55%) in r²SCAN+rVV10, 0.35 (39%) in optB88-vdW and 0.16 (18%) in RPBE. On average rev-vdW-DF2 put the 7 from the gas 0.56 eV (77%) too low, the 5 splittings on the surface 0.29 eV (31%) too low and the 3 recombinations 0.28 eV (22%) too high. In rev-vdW-DF2, 29 differences between them of over 0.2 eV (0.87 on average) were 58% off, and 86% had the right sign. So rev-vdW-DF2 missed our pass mark (0.2 eV and 25%, with differences under 50% off and 85% right in sign). RPBE met it. Trends between faces are barely tested. No measured case had a halogen, a precursor or a large ligand, or was on Mo or a silicide.", "In all 26 whole reactions that were checked against tabulated enthalpies (of metal halides, carbonyls and RuO₄), all four methods put the way from the gaseous precursor to the film too far uphill, by a mean 1.6 to 1.9 eV a molecule (47% to 57% of the mean size). Their spread doesn't show this error, and how it's shared among the steps is unknown.", "A random 162 steps were searched again on PET-MAD alone, about three times as hard and from another seed. In rev-vdW-DF2 its top was over 0.1 eV lower (about 14% of a typical barrier) in 24, and that much higher in 11. Only 10 of the lower ones were converged saddles that lead to the products, and those were at most 0.5 eV lower.", "As a test of the program alone, VASP made r²SCAN+rVV10 single points on the same structures for 1099 steps of smaller fragments without spin. Its barriers differed from our DFT code's by a mean 0.004 eV (0.6% of their mean size), and by at most 0.03."], "outcome": "The top is a saddle that was converged on DFT's forces, with a negative curvature along its mode. DFT relaxations from its two sides gave the structures before and after it. Those could stop at 0.05 eV/Å, so either may be a shelf and no true minimum.", "top_above_the_reactants_eV": {"rev-vdW-DF2": 1.53, "r²SCAN+rVV10": 1.62, "optB88-vdW": 1.56, "RPBE": 1.77, "range": "0.24 eV, 15% of their mean size (0.09 eV without RPBE)"}, "reaction_energy_eV": {"rev-vdW-DF2": -0.04, "r²SCAN+rVV10": 0.12, "optB88-vdW": -0.1, "RPBE": 0.04, "range": "0.22 eV, of values near zero (0.22 eV without RPBE)", "signs": "differ"}, "rates": {"about": "By transition-state theory, at kT/h over the highest in free energy of the top and the two sides, with no tunnelling, diffusion or count of equivalent paths. Where two fragments meet, a constant is per site, and is to be multiplied by both coverages. The adsorbate's atoms vibrate harmonically on a rigid slab, with imaginary modes and those under 50 cm⁻¹ raised to that, which understates the entropy of what is loosely bound.", "°C": [200, 300, 400], "forward": {"rev-vdW-DF2_zero_point_change_to_the_top_eV": -0.09, "rev-vdW-DF2_prefactor_over_the_top_at_300_°C_per_s": "5.3e+12", "log10_rate_constant_per_s": {"rev-vdW-DF2": [-2.6, 0.1, 2.1], "r²SCAN+rVV10": [-3.7, -0.7, 1.3], "optB88-vdW": [-3.0, -0.2, 1.8], "RPBE": [-5.2, -2.0, 0.2], "range": [2.6, 2.1, 1.9], "range_without_RPBE": [1.1, 0.8, 0.8]}}, "backward": {"rev-vdW-DF2_zero_point_change_to_the_top_eV": -0.2, "rev-vdW-DF2_prefactor_over_the_top_at_300_°C_per_s": "3.3e+11", "log10_rate_constant_per_s": {"rev-vdW-DF2": [-3.1, -0.5, 1.3], "r²SCAN+rVV10": [-2.4, 0.0, 1.8], "optB88-vdW": [-4.2, -1.4, 0.6], "RPBE": [-4.9, -2.0, 0.1], "range": [2.5, 2.0, 1.7], "range_without_RPBE": [1.8, 1.4, 1.2]}}}, "in_rev-vdW-DF2": {"apart": {"Zn(C2H5)*": "Zn to 3 Co", "H*": "H to 3 Co", "Zn*": "Zn to 3 Co", "C2H6*": "no bond to the slab"}, "along_the_path": {"before": {"eV_against_the_top_on_the_structures_mesh": -1.48, "parting_Zn1–C2_Å": 1.97, "forming_C2–H9_Å": 4.05, "bonded": "Zn to 3 Co; H to 3 Co"}, "top": {"eV_against_the_top_on_the_structures_mesh": 0.0, "parting_Zn1–C2_Å": 2.18, "forming_C2–H9_Å": 1.66, "bonded": "Zn to 3 Co; H to 1 Co"}, "after": {"eV_against_the_top_on_the_structures_mesh": -1.52, "parting_Zn1–C2_Å": 4.11, "forming_C2–H9_Å": 1.1, "bonded": "Zn to 3 Co"}}, "at_the_top": {"bonds_to_the_slab_Å": {"Zn1–Co(s)": [2.41, 2.45, 2.47], "H9–Co(s)": [1.74]}, "own_bonds_Å": {"Zn1–C2": 2.18, "C2–H3": 1.11, "C2–H4": 1.1, "C2–C5": 1.51, "C5–H6": 1.1, "C5–H7": 1.1, "C5–H8": 1.1, "Zn1–H9": 1.85}, "bader_charge_e": 0.19, "bader_charges_e": {"Zn1": 0.4, "C2": -0.24, "H3": 0.01, "H4": 0.03, "C5": 0.03, "H6": -0.0, "H7": 0.0, "H8": 0.01, "H9": -0.04}, "work_function_eV": {"clean": 5.21, "with_it": 4.32}, "d_band_centre_of_the_bonded_atoms_when_clean_eV": -1.39, "moment_of_the_cell_μB": {"clean": 106.89, "with_it": 106.03}, "largest_move_of_a_slab_atom_Å": 0.08, "wavenumbers_cm-1": "1161i 43 54 61 82 128 150 183 222 333 502 617 834 924 998 1053 1140 1203 1362 1395 1424 1432 2869 2897 2955 2986 3011", "structure_Å": "Zn1 0.00 0.00 1.96; C2 1.52 0.75 3.34; H3 0.72 0.55 4.09; H4 1.71 1.83 3.36; C5 2.74 -0.12 3.54; H6 2.49 -1.19 3.51; H7 3.49 0.06 2.76; H8 3.22 0.08 4.51; H9 1.58 0.92 1.69; Co(s) -0.07 -1.51 0.00; Co(s) -1.32 0.64 0.00; Co(s) 1.24 0.68 0.00"}}, "run_times": ["a search for a fragment's poses with the learned potential PET-MAD (72 atoms): 305 s on 16 vCPUs (AMD EPYC).", "a search for a step's saddles with the learned potential PET-MAD (73 atoms): 2,484 s on 16 vCPUs (Intel Xeon).", "rev-vdW-DF2 search for a saddle and its ends in our DFT code, with the learned potential PET-MAD choosing the steps, 2 runs (73 atoms): 1,924 to 3,458 s each on 16 vCPUs (AMD EPYC, Intel Xeon).", "rev-vdW-DF2 relaxation of a slab in our DFT code (64 atoms): 82 s on 16 vCPUs (Intel Xeon).", "rev-vdW-DF2 single point on a slab in our DFT code, with a search for lower electronic states, 3 runs (64 to 73 atoms): 125 to 431 s each on 16 vCPUs (AMD EPYC, Intel Xeon).", "r²SCAN+rVV10 single point on a slab in our DFT code, with a search for lower electronic states, 2 runs (64 to 73 atoms): 301 to 324 s each on 16 vCPUs (AMD EPYC).", "optB88-vdW single point on a slab in our DFT code, with a search for lower electronic states, 2 runs (64 to 73 atoms): 136 to 206 s each on 16 vCPUs (AMD EPYC).", "RPBE single point on a slab in our DFT code, with a search for lower electronic states, 2 runs (64 to 73 atoms): 103 to 279 s each on 16 vCPUs (AMD EPYC, Intel Xeon).", "searches for saddles and their ends with a learned potential, and not DFT (73 atoms): 15 s on one shared H100.", "rev-vdW-DF2 force constants of an adsorbate by finite differences in our DFT code, 2 runs (73 atoms): 508 to 1,204 s each on 16 vCPUs (AMD EPYC, Intel Xeon)."]}